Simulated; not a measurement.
{"material": "amorphous Si₈₀B₂₀ oxynitride with 69% N", "family": "silicate glasses and oxynitrides", "design": {"base": "Si", "second": "B", "second_percent": 20, "third": null, "third_percent": 0, "fourth": null, "fourth_percent": 0, "nitrogen": 69}, "nominal_atomic_percent": {"B": 8.29, "N": 40.4, "O": 18.15, "Si": 33.16}, "method": "One cell of this glass, which learned potentials quenched from the melt and DFT then relaxed. One cell's values scatter about the glass's. Springs kept the hot anions from pairing. So fast a quench leaves more disorder than a real glass has, and the composition may really crystallise or unmix. VASP then calculated the cells in r²SCAN+rVV10 at one k-point, without spin. A cell counts as relaxed if no force is over 0.15 eV/Å. A learned potential proposes how the ions follow a strain or a field, and directions in which it slides are pinned. That can leave one cell's modulus a fifth too high. The moduli are Voigt's averages, an upper bound. Neighbours are counted within 1.32 times the cation's usual distance to its three nearest anions, and their means are over the cations. The mean bond length averages each kind of bond's median. The formation energy is from the elements' crystals and molecules, whose runs had their own cutoff and k-meshes, with no correction. The electrons' responses are plain r²SCAN's. The spectrum is of independent electrons on a finer mesh, with the empty bands raised by HSE06's shift. Tauc's line is fitted where α is 30,000 to 200,000 per cm, and no gap is given where it ends well below the cells' lowest transitions. The index is at 633 nm, from ε∞ in a finite field, with that spectrum's dispersion.", "check_against_measurements": {"summary": "Against measurements on dense films and bulk glasses of oxides and oxynitrides, this method's mean error, and its root-mean-square error in a change, were: density 1% low and 5% (45 cases); Young's modulus 18% low and 21% (29 cases); index 1% high and 3% (34 cases); dielectric constant κ 3% low and 37% (76 cases); Tauc gap 13% low and 23% (31 cases, and 1 with no value). Over amorphous materials of all sorts, they were 1% high and 2% for 50 bond lengths, and 1% high and 13% for 53 coordination numbers. No formation energy or thermal conductivity was compared.", "properties": {"density": {"bar": "met", "least_change_taken_as_resolved": "12%"}, "Young's modulus": {"bar": "missed, with an error in a change of 21% (23% among films), against a bar of 11% and 64% for predicting no change", "least_change_taken_as_resolved": "26%"}, "refractive index": {"bar": "missed, with an error in a change of 4.1% among films, against a bar of 3.5% and 19% for predicting no change", "least_change_taken_as_resolved": "7%"}, "dielectric constant κ": {"bar": "missed, with an error in a change of 37% (45% among films), against a bar of 15% and 90% for predicting no change", "least_change_taken_as_resolved": "57%"}, "Tauc gap": {"bar": "missed, with an error in a change of 23%, against a bar of 9% and 39% for predicting no change", "least_change_taken_as_resolved": "26%"}, "mean bond length": {"bar": "missed, with an error in a change of 2.7% among films, against a bar of 2% and 22% for predicting no change", "least_change_taken_as_resolved": "4%"}, "mean coordination number": {"bar": "missed, with an error in a change of 13% (15% among films), against a bar of 10% and 69% for predicting no change", "least_change_taken_as_resolved": "17%"}}}, "caution": "Some of these results are doubtful; see the notes after them.", "atoms_in_the_cell": {"B": 8, "N": 40, "O": 18, "Si": 33}, "density_g_per_cm3": 2.789, "youngs_modulus_gpa": 179.996, "mean_coordination": 3.805, "mean_bond_length_angstrom": 1.674, "formation_energy_ev_per_atom": -1.523, "static_dielectric_constant": 7.337, "refractive_index": 1.869, "tauc_gap_ev": 4.996, "bulk_modulus_gpa": 121.331, "shear_modulus_gpa": 71.84, "electronic_dielectric_constant": 3.411, "hse06_gap_between_levels_at_gamma_ev": 4.304, "failures": [], "structure_from_the_learned_potential": {"cubic_cell_side_angstrom": 10.364, "positions_angstrom": {"B": [[3.485, 10.027, 6.773], [1.697, 4.934, 2.064], [0.768, 2.74, 7.844], [8.765, 0.381, 8.515], [8.83, 2.455, 4.52], [7.913, 4.487, 1.297], [2.086, 7.205, 2.686], [2.109, 2.838, 3.404]], "N": [[5.53, 1.619, 2.245], [10.301, 1.764, 0.996], [7.274, 6.869, 2.868], [0.97, 2.356, 6.652], [2.116, 10.214, 6.233], [4.299, 9.319, 5.844], [4.686, 4.388, 1.176], [5.932, 9.29, 3.017], [3.14, 8.322, 3.058], [1.7, 7.782, 7.511], [1.076, 5.176, 0.81], [9.067, 3.797, 0.881], [8.655, 7.624, 7.882], [5.084, 5.689, 8.966], [10.055, 5.846, 9.303], [8.969, 7.533, 0.799], [1.136, 7.905, 10.237], [1.189, 3.758, 2.758], [0.654, 7.203, 2.411], [4.245, 9.794, 0.764], [0.533, 3.214, 9.101], [7.127, 5.421, 0.534], [6.123, 1.879, 7.387], [9.361, 9.735, 9.412], [5.073, 7.069, 1.522], [6.725, 7.98, 10.046], [2.345, 5.566, 8.8], [0.045, 9.76, 1.671], [3.9, 0.315, 8.094], [8.16, 0.066, 7.209], [4.865, 7.113, 5.137], [10.0, 8.94, 5.752], [2.704, 5.88, 2.587], [7.218, 8.444, 5.466], [8.117, 2.754, 5.648], [9.467, 2.09, 3.406], [8.512, 1.775, 9.012], [3.349, 5.33, 6.429], [3.735, 8.097, 9.249], [5.23, 5.019, 3.73]], "O": [[3.637, 1.952, 6.037], [1.851, 10.289, 9.735], [6.795, 0.804, 4.735], [3.898, 2.032, 0.504], [6.356, 3.341, 9.64], [0.331, 5.753, 6.614], [8.733, 8.862, 3.361], [3.422, 3.012, 3.126], [5.85, 7.94, 7.646], [2.066, 7.495, 5.22], [7.86, 0.57, 2.156], [1.753, 1.784, 4.182], [6.17, 0.816, 9.937], [5.89, 4.602, 6.282], [7.849, 5.313, 4.875], [3.925, 3.278, 8.266], [7.587, 4.214, 2.612], [8.358, 4.89, 7.41]], "Si": [[6.808, 1.966, 8.988], [8.581, 8.801, 6.543], [4.39, 5.672, 2.286], [1.131, 8.847, 6.292], [9.772, 8.306, 2.258], [1.876, 6.344, 6.564], [4.555, 8.633, 2.039], [0.156, 6.65, 0.569], [8.406, 8.215, 9.54], [5.056, 0.889, 0.747], [3.551, 8.15, 4.712], [9.464, 0.737, 2.081], [7.268, 1.266, 6.25], [4.388, 2.865, 1.851], [9.571, 2.611, 10.07], [4.761, 5.435, 5.361], [4.375, 1.89, 7.493], [7.243, 8.317, 3.749], [6.887, 7.003, 1.142], [6.511, 0.562, 3.119], [9.46, 6.096, 7.758], [2.057, 1.489, 5.751], [0.988, 4.809, 9.537], [5.752, 4.717, 10.211], [5.332, 7.437, 9.088], [5.655, 8.26, 6.111], [7.526, 4.382, 6.145], [10.125, 3.098, 2.094], [0.532, 9.531, 10.35], [6.928, 5.37, 3.539], [3.779, 4.902, 8.095], [2.219, 7.348, 9.048], [3.421, 9.777, 9.555]]}}, "structure_relaxed_by_dft": {"cubic_cell_side_angstrom": 10.349, "positions_angstrom": {"B": [[3.479, 10.022, 6.752], [1.697, 4.926, 2.077], [0.761, 2.74, 7.808], [8.759, 0.375, 8.501], [8.839, 2.459, 4.53], [7.907, 4.484, 1.291], [2.079, 7.191, 2.706], [2.098, 2.823, 3.395]], "N": [[5.533, 1.632, 2.227], [10.297, 1.755, 1.0], [7.262, 6.868, 2.868], [0.927, 2.375, 6.598], [2.103, 10.198, 6.221], [4.296, 9.321, 5.83], [4.664, 4.388, 1.157], [5.925, 9.283, 3.004], [3.134, 8.317, 3.061], [1.692, 7.762, 7.496], [1.096, 5.168, 0.812], [9.051, 3.785, 0.875], [8.657, 7.615, 7.876], [5.078, 5.693, 8.941], [10.046, 5.826, 9.301], [8.955, 7.519, 0.808], [1.13, 7.902, 10.232], [1.176, 3.759, 2.774], [0.645, 7.18, 2.43], [4.247, 9.782, 0.762], [0.554, 3.195, 9.078], [7.114, 5.41, 0.537], [6.115, 1.87, 7.364], [9.354, 9.724, 9.409], [5.063, 7.064, 1.518], [6.718, 7.973, 10.037], [2.339, 5.567, 8.766], [0.05, 9.737, 1.68], [3.887, 0.319, 8.077], [8.154, 0.053, 7.198], [4.833, 7.089, 5.167], [9.981, 8.89, 5.716], [2.702, 5.873, 2.6], [7.202, 8.423, 5.461], [8.115, 2.753, 5.659], [9.462, 2.073, 3.411], [8.511, 1.774, 8.985], [3.326, 5.296, 6.407], [3.726, 8.093, 9.235], [5.232, 5.016, 3.721]], "O": [[3.614, 1.961, 6.029], [1.849, 10.281, 9.726], [6.81, 0.804, 4.712], [3.893, 2.023, 0.484], [6.353, 3.335, 9.624], [0.315, 5.727, 6.61], [8.71, 8.869, 3.359], [3.41, 3.013, 3.099], [5.854, 7.971, 7.65], [2.053, 7.476, 5.215], [7.85, 0.575, 2.124], [1.76, 1.751, 4.159], [6.17, 0.811, 9.907], [5.87, 4.576, 6.279], [7.834, 5.321, 4.896], [3.926, 3.277, 8.262], [7.612, 4.225, 2.622], [8.325, 4.88, 7.426]], "Si": [[6.809, 1.967, 8.962], [8.571, 8.778, 6.529], [4.383, 5.666, 2.282], [1.128, 8.822, 6.271], [9.757, 8.291, 2.273], [1.863, 6.316, 6.563], [4.548, 8.627, 2.039], [0.159, 6.634, 0.569], [8.398, 8.21, 9.53], [5.063, 0.887, 0.737], [3.54, 8.146, 4.714], [9.459, 0.731, 2.085], [7.268, 1.256, 6.237], [4.379, 2.864, 1.83], [9.572, 2.6, 10.052], [4.747, 5.403, 5.348], [4.366, 1.892, 7.48], [7.225, 8.312, 3.749], [6.885, 6.995, 1.142], [6.507, 0.568, 3.099], [9.438, 6.077, 7.76], [2.035, 1.486, 5.738], [1.001, 4.791, 9.528], [5.744, 4.714, 10.185], [5.323, 7.441, 9.079], [5.642, 8.249, 6.109], [7.51, 4.364, 6.152], [10.103, 3.09, 2.098], [0.533, 9.526, 10.347], [6.932, 5.369, 3.548], [3.775, 4.898, 8.074], [2.208, 7.347, 9.038], [3.42, 9.776, 9.536]]}}, "notes_on_the_results": {"known_limit": "Over the 6 cells of amorphous Si₈₀B₂₀ oxynitride with 69% N, 3 of the 49 B atoms have only two neighbours. The learned potential's fast quench often leaves such atoms, so boron's coordination here, and the properties that depend on it, needn't be a real glass's."}, "run_times": ["melt and quench on the learned potential PET-MAD-S 1.6 (with VASP's single points, to correct its pressure), 6 runs (99 to 101 atoms): 4,828 to 7,001 s each on 4 vCPUs (AMD EPYC).", "r²SCAN+rVV10 relaxation in VASP, 6 runs (99 to 101 atoms): 240 to 465 s each on 16 vCPUs (AMD EPYC).", "r²SCAN response to a field in VASP, 4 runs (99 to 101 atoms): 711 to 1,186 s each on 16 vCPUs (AMD EPYC).", "r²SCAN+rVV10 force constants in VASP, 4 runs (99 to 101 atoms): 324 to 720 s each on 16 vCPUs (AMD EPYC, Intel Xeon).", "r²SCAN+rVV10 elastic constants in VASP, 6 runs (99 to 101 atoms): 525 to 801 s each on 16 vCPUs (AMD EPYC, Intel Xeon).", "HSE06 levels in VASP, 4 runs (99 to 101 atoms): 52 to 141 s each on 16 vCPUs (AMD EPYC).", "r²SCAN optical spectrum in VASP, 4 runs (99 to 101 atoms): 275 to 393 s each on 16 vCPUs (AMD EPYC, Intel Xeon)."]}